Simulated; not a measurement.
{"subject": "Diffusion of Zr along the Σ5 (001) twist boundary of Cu (fcc)", "series": ["Solutes and the host's own atoms diffusing along the Σ5 (001) twist boundary of Cu (fcc), in which the moving element changes", "Diffusion of Zr along grain boundaries of Cu (fcc), in which the boundary changes", "Diffusion of Zr along the Σ5 (001) twist boundary of metals, in which the host changes"], "method": "Plane-wave PAW r²SCAN, at a cutoff of 450 eV, with no spin–orbit coupling, zero-point energy, tunnelling or entropy. The periodic cell has 150 sites and one defect, 8.0 Å from its images. Its size is fixed, as are the atoms at its second boundary, 14.6 Å away on one side and 12.8 Å on the other side. The perfect crystal's cell has 108 sites, and meshes that are about as dense. A learned potential proposed the defect's forms and the hops between them, some of several atoms at once, within about 4.5 Å of the boundary. An optimiser of ours then relaxed on r²SCAN's forces the forms that might be lowest, and the forms and saddles of the lowest routes, aiming at 0.03 eV/Å, on 6 k-points and with a Gaussian smearing of 0.25 eV. Those runs had no spin. It passed by those of the host's hops that the potential, corrected by the case's DFT results, put about 0.3 eV or more under their route's top. Hops in which atoms pass from site to site in a ring round the cell were left out. Each relaxed hop was traced from end to end, in steps that move no atom by more than about 1 Å, so a short one may have no points but its ends and its top. No frequencies were calculated. Each energy is a single point on 33 k-points, with a search for lower electronic states, extrapolated from a smearing of 0.15 eV. There the program solves a few k-points and interpolates to the rest, and the search's trials take a coarser mesh. The other methods are such single points on r²SCAN's deciding structures, on 33 k-points, scaled to their own volume of Cu: PBEsol (360 eV, lengths × 0.9964) and RPBE (360 eV, lengths × 1.0269). Lengths, charges and moments are r²SCAN's. A route is a chain of hops that carries Zr on without end, at least partly along the named direction, and its migration barrier is its highest point over that defect's lowest form. A guest and its vacancy or extra atom travel together, within about half the cell's width, so routes on which they part are left out. Each activation energy counts from the lowest state in its own cell, so where the boundary binds the mover it can have a higher one than the crystal and still carry more. An activation energy adds the cost of forming that defect from the lowest state of Zr in the same cell, with the host's atoms taken from or given to the perfect crystal.", "known_errors": "In random cases without a gap, a second search, twice as hard and on another potential, changed the easiest direction's value by 0.03 eV on average (2% of the mean value), and by over 0.1 eV in 4 of 32, and the other direction's by 0.02 eV on average (1% of the mean value), and by over 0.1 eV in 3 of 32. In tests, mostly of metals' grain boundaries, a new search in a cell of about twice the area changed the easiest direction's value by 0.15 eV on average (8% of the mean value), and by over 0.1 eV in 7 of 12, and the other direction's by 0.13 eV on average (6% of the mean value), and by over 0.1 eV in 3 of 11. One ordered boundary or interface at 0 K isn't a real one, which is more disordered and has many routes.", "lab_check": "This sort missed its lab check, of activation energies in metals. Differences between guests in one metal were off by 0.41 eV, or 148% of their measured size. Differences between metals' self-diffusion were off by 0.50 eV, or 54% of their measured size. Most guests' measurements are of the triple product, which includes segregation, and were compared with the route's top over the guest in the perfect crystal. The median of three of our higher-energy boundaries stood for a polycrystal. Each was taken in its easiest direction, though a real polycrystal needs the harder ones too.", "clean_boundary": {"method": "r²SCAN", "crystal": "fcc", "sigma": 5, "disorientation_deg": 36.87, "energy_J_m2": 0.824, "excess_volume_A": 0.3, "work_of_separation_J_m2": 2.66, "roomiest_hole_radius_A": 1.87, "roomiest_hole_radius_in_the_bulk_A": 1.79, "repeat_in_coincidence_cells": 1, "found_by": "A search of 11,328 trials on interatomic potentials, ranked by the learned PET-MAD, varied the grains' slide, the boundary's number of atoms and its repeat, at the crystal's composition. r²SCAN relaxed the lowest candidates, and this is the lowest of those that ended soundly, or the simplest that ties with it. Another form lies within 3% of its energy."}, "doubts": ["Some of these results are doubtful; see the notes after them."], "in_the_perfect_crystal": [{"defect": "Zr on a site", "searched": {"PET-MAD": {"starts": 5, "forms": 1}, "r²SCAN": {"forms": 1}}, "forms": [{"form": "A", "Zr": {"neighbours_A": {"Cu": [2.63, 2.63, 2.63, 2.63, 2.63, 2.63, 2.63, 2.63, 2.63, 2.63, 2.64, 2.64]}, "next_atom_beyond_those_A": 3.56, "Voronoi_volume_A3": 12.9, "from_the_nearest_Cu_site_A": 0.0, "Bader_charge_e": 1.51}, "over_the_lowest_form_eV": {"r²SCAN": 0.0}}], "lowest_form_over_the_lowest_state_of_Zr_here_eV": {"r²SCAN": 0.0, "PBEsol": 0.0, "RPBE": 0.0}}, {"defect": "Zr in place of Cu, with one Cu vacancy", "searched": {"PET-MAD": {"starts": 20, "forms": 6, "paths": 9}, "r²SCAN": {"forms": 2, "paths": 2}}, "forms": [{"form": "A", "Zr": {"neighbours_A": {"Cu": [2.57, 2.57, 2.57, 2.57, 2.64, 2.64, 2.74, 2.74, 2.74, 2.74, 2.83]}, "next_atom_beyond_those_A": 3.25, "Voronoi_volume_A3": 14.6, "from_the_nearest_Cu_site_A": 0.35, "Bader_charge_e": 1.55}, "emptiest_Cu_site_before_it_was_emptied": {"neighbours_A": {"Cu": [2.53, 2.53, 2.53, 2.53, 2.53, 2.53, 2.53, 2.53, 2.53, 2.53, 2.53, 2.53]}, "next_atom_beyond_those_A": 3.58, "Voronoi_volume_A3": 11.4}, "nearest_atom_to_that_site_now_A": 2.18, "Zr_to_that_A": 2.18, "over_the_lowest_form_eV": {"r²SCAN": 0.0}}, {"form": "B", "Zr": {"neighbours_A": {"Cu": [2.62, 2.63, 2.63, 2.63, 2.63, 2.63, 2.63, 2.64, 2.64, 2.64, 2.65, 2.65]}, "next_atom_beyond_those_A": 3.54, "Voronoi_volume_A3": 12.9, "from_the_nearest_Cu_site_A": 0.03, "Bader_charge_e": 1.51}, "emptiest_Cu_site_before_it_was_emptied": {"neighbours_A": {"Cu": [2.53, 2.53, 2.53, 2.53, 2.53, 2.53, 2.53, 2.53, 2.53, 2.53, 2.53, 2.53]}, "next_atom_beyond_those_A": 3.58, "Voronoi_volume_A3": 11.4}, "nearest_atom_to_that_site_now_A": 2.42, "Zr_to_that_A": 4.36, "over_the_lowest_form_eV": {"r²SCAN": 0.24}}], "lowest_form_over_the_lowest_state_of_Zr_here_eV": {"r²SCAN": 0.86, "PBEsol": 0.96, "RPBE": 0.81}, "main_hops": [{"hop": 1, "between_forms": ["A", "A"], "atoms_that_move_A": [["Zr", 1.84]], "Zr_at_the_top": {"neighbours_A": {"Cu": [2.49, 2.49, 2.5, 2.5, 2.8, 2.81, 2.81, 2.81]}, "next_atom_beyond_those_A": 3.27, "Voronoi_volume_A3": 15.7, "Bader_charge_e": 1.59}, "top_over_its_two_ends_eV": {"r²SCAN": [0.28, 0.28]}, "top_over_the_lowest_form_eV": {"r²SCAN": 0.28}}, {"hop": 2, "between_forms": ["A", "B"], "atoms_that_move_A": [["Cu", 2.4]], "Cu_at_the_top": {"neighbours_A": {"Cu": [2.33, 2.34, 2.35, 2.35]}, "next_atom_beyond_those_A": 2.7, "Voronoi_volume_A3": 14.4, "Bader_charge_e": -0.0}, "top_over_its_two_ends_eV": {"r²SCAN": [0.7, 0.45]}, "top_over_the_lowest_form_eV": {"r²SCAN": 0.7}}], "lowest_route_in_any_direction": {"hops_in_a_repeat": 7, "repeat_A": 2.53, "highest_hop": 2, "migration_barrier_eV": {"r²SCAN": 0.7, "PBEsol": 0.71, "RPBE": 0.58}}}, {"defect": "Zr as an interstitial, or on a site beside an interstitial Cu atom", "not_calculated": "The learned potential put this defect's forms, and any routes that it found, over 1 eV above another's."}], "at_the_boundary": [{"defect": "Zr on a site", "searched": {"PET-MAD": {"starts": 36, "forms": 20}, "r²SCAN": {"forms": 5}}, "forms": [{"form": "A", "Zr": {"height_A": 2.62, "neighbours_A": {"Cu": [2.7, 2.7, 2.7, 2.71, 2.72, 2.72, 2.72, 2.72, 2.73, 2.74, 2.74, 2.74]}, "next_atom_beyond_those_A": 3.43, "Voronoi_volume_A3": 14.5, "from_the_nearest_Cu_site_A": 0.26, "Bader_charge_e": 1.58}, "host_atoms_well_off_their_sites": 4, "over_the_lowest_form_eV": {"r²SCAN": 0.0}}, {"form": "B", "Zr": {"height_A": 0.83, "neighbours_A": {"Cu": [2.69, 2.7, 2.7, 2.71, 2.73, 2.73, 2.74, 2.74, 2.74, 2.75, 2.75, 2.75]}, "next_atom_beyond_those_A": 3.43, "Voronoi_volume_A3": 14.6, "from_the_nearest_Cu_site_A": 0.03, "Bader_charge_e": 1.58}, "over_the_lowest_form_eV": {"r²SCAN": 0.01}}, {"form": "C", "Zr": {"height_A": 0.84, "neighbours_A": {"Cu": [2.7, 2.7, 2.7, 2.71, 2.73, 2.73, 2.73, 2.74, 2.74, 2.74, 2.75, 2.75]}, "next_atom_beyond_those_A": 3.42, "Voronoi_volume_A3": 14.6, "from_the_nearest_Cu_site_A": 0.01, "Bader_charge_e": 1.58}, "over_the_lowest_form_eV": {"r²SCAN": 0.01}}], "lowest_form_over_the_lowest_state_of_Zr_here_eV": {"PBEsol": 0.0, "RPBE": 0.0}}, {"defect": "Zr in place of Cu, with one Cu vacancy", "searched": {"PET-MAD": {"starts": 292, "forms": 216, "paths": 406}, "r²SCAN": {"forms": 25, "paths": 22, "further_tops_looked_at": 30}}, "forms": [{"form": "A", "Zr": {"height_A": 0.05, "neighbours_A": {"Cu": [2.68, 2.68, 2.69, 2.7, 2.82, 2.86, 2.9, 2.96, 3.05, 3.13, 3.19, 3.24, 3.31, 3.34]}, "next_atom_beyond_those_A": 3.41, "Voronoi_volume_A3": 16.9, "from_the_nearest_Cu_site_A": 1.13, "Bader_charge_e": 1.67}, "emptiest_Cu_site_before_it_was_emptied": {"height_A": 1.08, "neighbours_A": {"Cu": [2.35, 2.47, 2.47, 2.47, 2.5, 2.51, 2.52, 2.53, 2.61, 2.61]}, "next_atom_beyond_those_A": 3.19, "Voronoi_volume_A3": 12.2}, "nearest_atom_to_that_site_now_A": 1.23, "Zr_to_that_A": 1.23, "over_the_lowest_form_eV": {"r²SCAN": 0.0}}, {"form": "B", "Zr": {"height_A": 1.86, "neighbours_A": {"Cu": [2.67, 2.68, 2.69, 2.7, 2.81, 2.86, 2.9, 2.99, 3.04, 3.14, 3.17, 3.22]}, "next_atom_beyond_those_A": 3.34, "Voronoi_volume_A3": 16.9, "from_the_nearest_Cu_site_A": 1.03, "Bader_charge_e": 1.67}, "emptiest_Cu_site_before_it_was_emptied": {"height_A": 1.08, "neighbours_A": {"Cu": [2.35, 2.47, 2.47, 2.47, 2.51, 2.51, 2.52, 2.54, 2.61, 2.62]}, "next_atom_beyond_those_A": 3.17, "Voronoi_volume_A3": 12.2}, "nearest_atom_to_that_site_now_A": 1.55, "Zr_to_that_A": 1.56, "host_atoms_well_off_their_sites": 7, "over_the_lowest_form_eV": {"r²SCAN": 0.01}}, {"form": "C", "Zr": {"height_A": 0.03, "neighbours_A": {"Cu": [2.67, 2.67, 2.69, 2.7, 2.83, 2.85, 2.92, 2.97, 3.06, 3.11, 3.2, 3.25, 3.3, 3.32]}, "next_atom_beyond_those_A": 3.43, "Voronoi_volume_A3": 16.9, "from_the_nearest_Cu_site_A": 1.15, "Bader_charge_e": 1.67}, "emptiest_Cu_site_before_it_was_emptied": {"height_A": 1.07, "neighbours_A": {"Cu": [2.35, 2.47, 2.47, 2.47, 2.51, 2.51, 2.52, 2.54, 2.6, 2.61]}, "next_atom_beyond_those_A": 3.17, "Voronoi_volume_A3": 12.2}, "nearest_atom_to_that_site_now_A": 1.21, "Zr_to_that_A": 1.21, "over_the_lowest_form_eV": {"r²SCAN": 0.01}}, {"form": "D", "Zr": {"height_A": 0.87, "neighbours_A": {"Cu": [2.51, 2.57, 2.65, 2.7, 2.73, 2.76, 2.78, 2.88, 2.89, 2.93, 3.0, 3.05, 3.15]}, "next_atom_beyond_those_A": 3.31, "Voronoi_volume_A3": 15.1, "from_the_nearest_Cu_site_A": 0.56, "Bader_charge_e": 1.58}, "emptiest_Cu_site_before_it_was_emptied": {"height_A": 1.08, "neighbours_A": {"Cu": [2.35, 2.47, 2.47, 2.47, 2.51, 2.51, 2.52, 2.54, 2.61, 2.62]}, "next_atom_beyond_those_A": 3.17, "Voronoi_volume_A3": 12.2}, "nearest_atom_to_that_site_now_A": 1.35, "Zr_to_that_A": 2.08, "host_atoms_well_off_their_sites": 1, "over_the_lowest_form_eV": {"r²SCAN": 0.52}}, {"form": "E", "Zr": {"height_A": 0.87, "neighbours_A": {"Cu": [2.51, 2.57, 2.66, 2.69, 2.73, 2.77, 2.78, 2.89, 2.89, 2.93, 2.99, 3.05, 3.16, 3.3]}, "next_atom_beyond_those_A": 3.65, "Voronoi_volume_A3": 15.1, "from_the_nearest_Cu_site_A": 0.55, "Bader_charge_e": 1.58}, "emptiest_Cu_site_before_it_was_emptied": {"height_A": 1.08, "neighbours_A": {"Cu": [2.35, 2.47, 2.47, 2.47, 2.51, 2.51, 2.52, 2.53, 2.6, 2.61]}, "next_atom_beyond_those_A": 3.19, "Voronoi_volume_A3": 12.2}, "nearest_atom_to_that_site_now_A": 1.33, "Zr_to_that_A": 2.09, "host_atoms_well_off_their_sites": 1, "over_the_lowest_form_eV": {"r²SCAN": 0.53}}, {"form": "F", "Zr": {"height_A": 0.88, "neighbours_A": {"Cu": [2.52, 2.6, 2.64, 2.65, 2.72, 2.73, 2.77, 2.78, 2.83, 2.97, 2.99, 3.13]}, "next_atom_beyond_those_A": 3.33, "Voronoi_volume_A3": 15.3, "from_the_nearest_Cu_site_A": 0.28, "Bader_charge_e": 1.58}, "emptiest_Cu_site_before_it_was_emptied": {"height_A": 1.08, "neighbours_A": {"Cu": [2.35, 2.47, 2.47, 2.47, 2.5, 2.51, 2.52, 2.53, 2.61, 2.61]}, "next_atom_beyond_those_A": 3.19, "Voronoi_volume_A3": 12.2}, "nearest_atom_to_that_site_now_A": 1.33, "Zr_to_that_A": 2.47, "host_atoms_well_off_their_sites": 2, "over_the_lowest_form_eV": {"r²SCAN": 0.62}}, {"form": "G", "Zr": {"height_A": 0.9, "neighbours_A": {"Cu": [2.53, 2.55, 2.58, 2.62, 2.75, 2.83, 2.84, 2.85, 2.9, 2.96, 2.99, 3.02, 3.02]}, "next_atom_beyond_those_A": 3.75, "Voronoi_volume_A3": 15.2, "from_the_nearest_Cu_site_A": 0.73, "Bader_charge_e": 1.57}, "emptiest_Cu_site_before_it_was_emptied": {"height_A": 1.08, "neighbours_A": {"Cu": [2.35, 2.47, 2.47, 2.47, 2.51, 2.51, 2.52, 2.53, 2.6, 2.61]}, "next_atom_beyond_those_A": 3.19, "Voronoi_volume_A3": 12.2}, "nearest_atom_to_that_site_now_A": 1.8, "Zr_to_that_A": 1.81, "host_atoms_well_off_their_sites": 1, "over_the_lowest_form_eV": {"r²SCAN": 0.66}}, {"form": "H", "Zr": {"height_A": 0.57, "neighbours_A": {"Cu": [2.56, 2.59, 2.64, 2.7, 2.73, 2.75, 2.79, 2.83, 2.87, 2.88, 2.9, 3.03]}, "next_atom_beyond_those_A": 3.29, "Voronoi_volume_A3": 15.1, "from_the_nearest_Cu_site_A": 0.51, "Bader_charge_e": 1.6}, "emptiest_Cu_site_before_it_was_emptied": {"height_A": 1.08, "neighbours_A": {"Cu": [2.35, 2.47, 2.47, 2.47, 2.5, 2.51, 2.52, 2.53, 2.61, 2.61]}, "next_atom_beyond_those_A": 3.19, "Voronoi_volume_A3": 12.2}, "nearest_atom_to_that_site_now_A": 1.41, "Zr_to_that_A": 1.86, "host_atoms_well_off_their_sites": 4, "over_the_lowest_form_eV": {"r²SCAN": 0.72}}], "lowest_form_over_the_lowest_state_of_Zr_here_eV": {"r²SCAN": 0.0, "PBEsol": 0.06, "RPBE": 0.11}, "main_hops": [{"hop": 1, "between_forms": ["one that isn't listed", "F"], "atoms_that_move_A": [["Cu", 2.28], ["Cu", 1.3], ["Cu", 1.16], ["Cu", 0.93]], "Cu_at_the_top": {"height_A": 0.95, "neighbours_A": {"Cu": [2.33, 2.34, 2.42, 2.48, 2.51, 2.54, 2.67]}, "next_atom_beyond_those_A": 3.0, "Voronoi_volume_A3": 13.3, "Bader_charge_e": -0.06}, "top_over_the_lowest_form_eV": {"r²SCAN": 0.75}}, {"hop": 2, "between_forms": ["one that isn't listed", "one that isn't listed"], "atoms_that_move_A": [["Cu", 2.19], ["Cu", 2.08], ["Cu", 1.16], ["Zr", 1.15]], "Zr_at_the_top": {"height_A": 0.8, "neighbours_A": {"Cu": [2.53, 2.62, 2.7, 2.71, 2.72, 2.74, 2.79, 2.83, 2.86, 2.87, 2.87, 3.05, 3.15]}, "next_atom_beyond_those_A": 3.38, "Voronoi_volume_A3": 14.9, "Bader_charge_e": 1.59}, "top_over_the_lowest_form_eV": {"r²SCAN": 0.76}}, {"hop": 3, "between_forms": ["one that isn't listed", "one that isn't listed"], "atoms_that_move_A": [["Cu", 1.95], ["Cu", 1.94], ["Zr", 1.6]], "Zr_at_the_top": {"height_A": 0.85, "neighbours_A": {"Cu": [2.51, 2.58, 2.6, 2.65, 2.66, 2.76, 2.77, 2.78, 2.8, 2.88]}, "next_atom_beyond_those_A": 3.29, "Voronoi_volume_A3": 15.4, "Bader_charge_e": 1.56}, "top_over_the_lowest_form_eV": {"r²SCAN": 0.81}}, {"hop": 4, "between_forms": ["F", "G"], "atoms_that_move_A": [["Cu", 1.9], ["Cu", 1.86], ["Zr", 1.61]], "Zr_at_the_top": {"height_A": 0.88, "neighbours_A": {"Cu": [2.51, 2.57, 2.6, 2.65, 2.67, 2.75, 2.76, 2.78, 2.8, 2.89]}, "next_atom_beyond_those_A": 3.26, "Voronoi_volume_A3": 15.4, "Bader_charge_e": 1.56}, "top_over_its_two_ends_eV": {"r²SCAN": [0.21, 0.17]}, "top_over_the_lowest_form_eV": {"r²SCAN": 0.83}}, {"hop": 5, "between_forms": ["D", "E"], "atoms_that_move_A": [["Zr", 1.69], ["Cu", 1.21], ["Cu", 1.19], ["Cu", 0.94], ["Cu", 0.93]], "Zr_at_the_top": {"height_A": 0.89, "neighbours_A": {"Cu": [2.53, 2.53, 2.53, 2.54, 2.83, 2.84, 2.86, 2.87, 2.89, 2.9]}, "next_atom_beyond_those_A": 3.33, "Voronoi_volume_A3": 15.3, "Bader_charge_e": 1.6}, "top_over_its_two_ends_eV": {"r²SCAN": [0.39, 0.38]}, "top_over_the_lowest_form_eV": {"r²SCAN": 0.91}}, {"hop": 6, "between_forms": ["A", "H"], "atoms_that_move_A": [["Cu", 2.64], ["Cu", 2.41], ["Cu", 1.29], ["Cu", 1.28]], "Cu_at_the_top": {"height_A": 0.91, "neighbours_A": {"Cu": [2.25, 2.36, 2.42, 2.5, 2.51, 2.59, 2.67], "Zr": [2.55]}, "next_atom_beyond_those_A": 3.14, "Voronoi_volume_A3": 13.2, "Bader_charge_e": -0.21}, "top_over_its_two_ends_eV": {"r²SCAN": [1.26, 0.54]}, "top_over_the_lowest_form_eV": {"r²SCAN": 1.26}}, {"hop": 7, "between_forms": ["one that isn't listed", "one that isn't listed"], "atoms_that_move_A": [["Cu", 2.01], ["Cu", 1.82], ["Zr", 0.89], ["Cu", 0.88]], "Zr_at_the_top": {"height_A": 0.81, "neighbours_A": {"Cu": [2.5, 2.61, 2.65, 2.67, 2.72, 2.72, 2.73, 2.74, 2.78, 2.83, 3.02]}, "next_atom_beyond_those_A": 3.35, "Voronoi_volume_A3": 14.8, "Bader_charge_e": 1.54}, "top": "Its higher end, as no barrier was found between the two.", "top_over_the_lowest_form_eV": {"r²SCAN": 1.26}}, {"hop": 8, "between_forms": ["H", "one that isn't listed"], "atoms_that_move_A": [["Cu", 1.8], ["Cu", 1.29], ["Cu", 1.08], ["Cu", 1.08], ["Cu", 0.87]], "Cu_at_the_top": {"height_A": 0.93, "neighbours_A": {"Cu": [2.38, 2.44, 2.48, 2.52, 2.54, 2.58, 2.63, 2.8, 2.89, 2.9, 2.9, 3.12, 3.13]}, "next_atom_beyond_those_A": 3.75, "Voronoi_volume_A3": 13.5, "Bader_charge_e": 0.04}, "top": "Its higher end, as no barrier was found between the two.", "top_over_the_lowest_form_eV": {"r²SCAN": 1.26}}], "lowest_route_along_[310]": {"hops_in_a_repeat": 10, "repeat_A": {"[310]": 5.65, "[-130]": 0.0}, "highest_hop": 4, "migration_barrier_eV": {"r²SCAN": 0.83, "PBEsol": 0.8, "RPBE": 0.63}}, "lowest_route_along_[-130]": {"hops_in_a_repeat": 18, "repeat_A": {"[310]": 0.0, "[-130]": 5.65}, "highest_hop": 8}}, {"defect": "Zr as an interstitial, or on a site beside an interstitial Cu atom", "searched": {"PET-MAD": {"starts": 258, "forms": 178, "paths": 1038}, "r²SCAN": {"forms": 56, "paths": 15, "further_tops_looked_at": 35}}, "forms": [{"form": "A", "Zr": {"height_A": 2.56, "neighbours_A": {"Cu": [2.66, 2.7, 2.71, 2.73, 2.73, 2.77, 2.78, 2.78, 2.78, 2.78, 2.79, 2.79, 2.82]}, "next_atom_beyond_those_A": 3.24, "Voronoi_volume_A3": 14.5, "from_the_nearest_Cu_site_A": 0.32, "Bader_charge_e": 1.62}, "Cu_atom_farthest_off_a_site": {"height_A": 0.59, "neighbours_A": {"Cu": [2.29, 2.33, 2.33, 2.38, 2.46, 2.46, 2.46, 2.55, 2.8, 2.93], "Zr": [2.79]}, "next_atom_beyond_those_A": 3.5, "Voronoi_volume_A3": 11.5, "from_the_nearest_Cu_site_A": 1.39}, "Zr_to_that_A": 2.79, "host_atoms_well_off_their_sites": 4, "over_the_lowest_form_eV": {"r²SCAN": 0.0}}, {"form": "B", "Zr": {"height_A": 0.79, "neighbours_A": {"Cu": [2.66, 2.7, 2.71, 2.73, 2.73, 2.77, 2.78, 2.78, 2.78, 2.78, 2.79, 2.8, 2.82]}, "next_atom_beyond_those_A": 3.23, "Voronoi_volume_A3": 14.5, "from_the_nearest_Cu_site_A": 0.1, "Bader_charge_e": 1.62}, "Cu_atom_farthest_off_a_site": {"height_A": 0.62, "neighbours_A": {"Cu": [2.3, 2.32, 2.33, 2.33, 2.41, 2.47, 2.5, 2.66, 2.83], "Zr": [2.78]}, "next_atom_beyond_those_A": 3.28, "Voronoi_volume_A3": 11.5, "from_the_nearest_Cu_site_A": 1.76}, "Zr_to_that_A": 2.78, "host_atoms_well_off_their_sites": 5, "over_the_lowest_form_eV": {"r²SCAN": 0.01}}, {"form": "C", "Zr": {"height_A": 0.87, "neighbours_A": {"Cu": [2.56, 2.62, 2.65, 2.66, 2.67, 2.69, 2.73, 2.78, 2.79, 2.82, 2.85, 2.87, 2.98, 3.2]}, "next_atom_beyond_those_A": 3.42, "Voronoi_volume_A3": 14.2, "from_the_nearest_Cu_site_A": 0.26, "Bader_charge_e": 1.59}, "Cu_atom_farthest_off_a_site": {"height_A": 0.35, "neighbours_A": {"Cu": [2.2, 2.27, 2.28, 2.33, 2.34, 2.34, 2.48, 2.54, 2.54]}, "next_atom_beyond_those_A": 3.22, "Voronoi_volume_A3": 10.7, "from_the_nearest_Cu_site_A": 1.58}, "Zr_to_that_A": 4.31, "host_atoms_well_off_their_sites": 2, "over_the_lowest_form_eV": {"r²SCAN": 0.64}}, {"form": "D", "Zr": {"height_A": 0.88, "neighbours_A": {"Cu": [2.46, 2.54, 2.54, 2.58, 2.61, 2.64, 2.75, 2.85, 2.87, 3.1, 3.11]}, "next_atom_beyond_those_A": 3.19, "Voronoi_volume_A3": 14.4, "from_the_nearest_Cu_site_A": 1.09, "Bader_charge_e": 1.55}, "Cu_atom_farthest_off_a_site": {"height_A": 0.7, "neighbours_A": {"Cu": [2.27, 2.37, 2.37, 2.39, 2.47, 2.53, 2.53, 2.68], "Zr": [2.54]}, "next_atom_beyond_those_A": 3.03, "Voronoi_volume_A3": 11.9, "from_the_nearest_Cu_site_A": 1.33}, "Zr_to_that_A": 2.54, "host_atoms_well_off_their_sites": 4, "over_the_lowest_form_eV": {"r²SCAN": 1.11}}], "main_hops": [{"hop": 1, "between_forms": ["one that isn't listed", "one that isn't listed"], "atoms_that_move_A": [["Cu", 1.39], ["Cu", 1.35], ["Cu", 1.3], ["Cu", 1.19], ["Zr", 1.07], ["Cu", 0.95], ["Cu", 0.93]], "Zr_at_the_top": {"height_A": 0.89, "neighbours_A": {"Cu": [2.52, 2.54, 2.59, 2.66, 2.68, 2.77, 2.78, 2.88, 2.9, 2.9, 2.94, 2.94, 2.99, 3.0]}, "next_atom_beyond_those_A": 3.39, "Voronoi_volume_A3": 14.4, "Bader_charge_e": 1.59}, "top_over_the_lowest_form_eV": {"r²SCAN": 1.13}}, {"hop": 2, "between_forms": ["one that isn't listed", "one that isn't listed"], "atoms_that_move_A": [["Cu", 1.71], ["Cu", 1.52], ["Cu", 1.23]], "Cu_at_the_top": {"height_A": 0.22, "neighbours_A": {"Cu": [2.28, 2.29, 2.31, 2.32, 2.39, 2.43, 2.52, 2.52], "Zr": [2.43]}, "next_atom_beyond_those_A": 3.15, "Voronoi_volume_A3": 10.8, "Bader_charge_e": -0.32}, "top_over_the_lowest_form_eV": {"r²SCAN": 1.17}}, {"hop": 3, "between_forms": ["one that isn't listed", "one that isn't listed"], "atoms_that_move_A": [["Cu", 1.59], ["Zr", 1.38], ["Cu", 1.03], ["Cu", 0.91], ["Cu", 0.88], ["Cu", 0.82]], "Zr_at_the_top": {"height_A": 0.85, "neighbours_A": {"Cu": [2.49, 2.5, 2.56, 2.64, 2.64, 2.67, 2.7, 2.79, 2.8, 2.9, 2.96, 3.08]}, "next_atom_beyond_those_A": 3.26, "Voronoi_volume_A3": 14.1, "Bader_charge_e": 1.57}, "top_over_the_lowest_form_eV": {"r²SCAN": 1.18}}, {"hop": 4, "between_forms": ["C", "D"], "atoms_that_move_A": [["Cu", 1.58], ["Zr", 1.34], ["Cu", 1.0], ["Cu", 0.94], ["Cu", 0.86], ["Cu", 0.8]], "Zr_at_the_top": {"height_A": 0.86, "neighbours_A": {"Cu": [2.49, 2.5, 2.56, 2.64, 2.64, 2.66, 2.69, 2.8, 2.81, 2.88, 2.99, 3.09]}, "next_atom_beyond_those_A": 3.31, "Voronoi_volume_A3": 14.1, "Bader_charge_e": 1.56}, "top_over_its_two_ends_eV": {"r²SCAN": [0.55, 0.08]}, "top_over_the_lowest_form_eV": {"r²SCAN": 1.19}}], "lowest_route_along_[310]": {"hops_in_a_repeat": 27, "repeat_A": {"[310]": 5.65, "[-130]": 5.65}, "highest_hop": 4, "migration_barrier_eV": {"r²SCAN": 1.19, "PBEsol": 1.19, "RPBE": 1.01}}, "lowest_route_along_[-130]": {"hops_in_a_repeat": 27, "repeat_A": {"[310]": 5.65, "[-130]": 5.65}, "highest_hop": 4, "migration_barrier_eV": {"r²SCAN": 1.19, "PBEsol": 1.19, "RPBE": 1.01}}}], "result": {"in the perfect crystal": {"carried_in_r²SCAN_by": "Zr in place of Cu, with one Cu vacancy", "activation_energy_eV": {"r²SCAN": 1.56, "PBEsol": 1.67, "RPBE": 1.38}}, "along [310]": {"carried_in_r²SCAN_by": "Zr in place of Cu, with one Cu vacancy", "activation_energy_eV": {"r²SCAN": 0.83, "PBEsol": 0.86, "RPBE": 0.74}}, "along [-130]": {"carried_in_r²SCAN_by": "Zr in place of Cu, with one Cu vacancy"}, "segregation_energy_eV_negative_if_bound": {"r²SCAN": -0.88, "PBEsol": -0.86, "RPBE": -0.71}, "easiest_top_over_the_lowest_state_in_the_perfect_crystal_eV": {"r²SCAN": -0.05, "PBEsol": 0.0, "RPBE": 0.04}, "easiest_direction_less_the_perfect_crystal_eV": {"r²SCAN": -0.73, "PBEsol": -0.82, "RPBE": -0.64}, "with_the_segregation_energy_counted": {"about": "That difference plus the segregation energy is the change in the activation energy of the flux of Zr, while it's dilute and in equilibrium with the perfect crystal. A strongly bound one soon fills its sites, and then gains less.", "easiest_direction_less_the_perfect_crystal_eV": {"r²SCAN": -1.6, "PBEsol": -1.67, "RPBE": -1.35}, "agreement": "The methods agree on the sign. In r²SCAN, PBEsol and RPBE that flux has a lower activation energy along the boundary. They span 0.32 eV, or 19% of the largest."}, "log10_rates": {"about": "The common logarithm of (kT/h) exp(−E/kT), per second, with that activation energy as E. The prefactor is assumed, and entropies and correlation are left out, so it may be off by a few powers of ten.", "at_100_C": {"easiest direction": {"r²SCAN": 1.7, "PBEsol": 1.3, "RPBE": 2.9, "spread": 1.6}, "perfect crystal": {"r²SCAN": -8.2, "PBEsol": -9.7, "RPBE": -5.7, "spread": 4.0}}, "at_400_C": {"easiest direction": {"r²SCAN": 6.9, "PBEsol": 6.7, "RPBE": 7.6, "spread": 0.9}, "perfect crystal": {"r²SCAN": 1.5, "PBEsol": 0.6, "RPBE": 2.8, "spread": 2.2}}}}, "structures": {"of": "Zr in place of Cu, with one Cu vacancy, at the boundary, relaxed in r²SCAN", "cell_A": [[5.6536, 5.6536, 0.0], [-5.6536, 5.6536, 0.0], [-2.8221, -0.5261, 27.4167]], "boundary_at_z_A": 13.71, "symbols": "Cu Cu Cu Cu Cu Cu Cu Cu Cu Cu Cu Cu Cu Cu Cu Cu Cu Cu Cu Cu Cu Cu Cu Cu Cu Cu Cu Cu Cu Cu Cu Cu Cu Cu Cu Cu Cu Cu Cu Cu Cu Cu Cu Cu Cu Cu Cu Cu Cu Cu Cu Cu Cu Cu Cu Cu Cu Cu Cu Cu Cu Cu Cu Cu Cu Cu Cu Cu Cu Cu Cu Cu Cu Cu Cu Cu Cu Cu Cu Cu Cu Cu Cu Cu Cu Cu Cu Cu Cu Cu Cu Cu Cu Cu Cu Cu Cu Cu Cu Cu Cu Cu Cu Cu Cu Cu Cu Cu Cu Cu Cu Cu Cu Cu Cu Cu Cu Cu Cu Cu Cu Cu Cu Cu Cu Cu Cu Cu Cu Cu Cu Cu Cu Cu Cu Cu Cu Cu Cu Cu Cu Cu Cu Cu Cu Cu Cu Cu Zr", "lowest_form_A": [[1.96, 0.35, 0.18], [5.44, 4.82, 0.18], [0.78, 2.52, 0.18], [4.26, 1.34, 0.19], [-1.39, 2.63, 25.44], [-0.22, 4.8, 25.44], [0.78, 1.45, 25.44], [1.96, 3.62, 25.45], [-2.54, 0.31, 25.66], [0.28, 3.14, 27.38], [1.96, 6.0, 0.18], [5.44, 10.48, 0.18], [0.78, 8.18, 0.18], [4.26, 7.0, 0.19], [-1.39, 8.29, 25.44], [-0.22, 10.46, 25.44], [0.78, 7.11, 25.44], [1.96, 9.28, 25.45], [-2.54, 5.96, 25.66], [0.28, 8.8, 27.38], [1.42, 4.21, 1.93], [2.54, 1.98, 1.93], [3.65, 5.33, 1.92], [4.76, 3.1, 1.92], [0.27, 0.83, 1.99], [-0.32, 4.76, 3.73], [4.2, 1.38, 3.74], [0.81, 2.52, 3.73], [1.95, 0.24, 3.74], [3.08, 3.64, 3.74], [0.23, 0.8, 5.52], [2.49, 1.93, 5.53], [4.75, 3.06, 5.54], [1.36, 4.19, 5.53], [3.62, 5.32, 5.54], [4.17, 1.34, 7.32], [1.91, 0.22, 7.33], [0.78, 2.48, 7.32], [3.03, 3.61, 7.32], [-0.35, 4.73, 7.32], [2.44, 1.9, 9.12], [3.58, 5.3, 9.12], [1.31, 4.15, 9.13], [-0.93, 3.01, 9.14], [0.2, 0.79, 9.14], [-0.42, 4.69, 10.93], [2.98, 3.58, 10.92], [0.73, 2.45, 11.02], [1.92, 0.19, 10.9], [4.1, 1.33, 10.9], [1.24, 4.27, 12.67], [0.29, 0.63, 12.64], [3.63, 5.24, 12.67], [2.48, 1.97, 12.86], [-0.12, 5.04, 14.7], [1.03, 1.42, 14.8], [2.09, 3.73, 14.78], [3.24, 0.4, 14.84], [-3.46, 3.78, 14.74], [1.49, -0.24, 16.54], [0.33, 3.2, 16.44], [-0.77, 0.96, 16.44], [3.75, 4.36, 16.52], [2.61, 2.06, 16.6], [3.18, 0.35, 18.32], [0.89, 1.5, 18.3], [2.03, 3.76, 18.32], [-1.34, 2.62, 18.3], [-0.21, 4.87, 18.32], [2.59, 2.05, 20.1], [-1.92, 4.3, 20.11], [1.46, -0.21, 20.1], [-0.8, 0.92, 20.11], [0.33, 3.17, 20.12], [3.14, 0.34, 21.89], [2.02, 3.73, 21.9], [0.88, 1.46, 21.9], [-1.39, 2.6, 21.91], [-0.25, 4.86, 21.9], [0.3, 3.15, 23.64], [-0.85, 0.87, 23.7], [-1.97, 4.3, 23.71], [1.46, -0.24, 23.71], [2.57, 1.99, 23.7], [1.42, 9.86, 1.93], [2.54, 7.64, 1.93], [3.65, 10.98, 1.92], [4.76, 8.76, 1.92], [0.27, 6.48, 1.99], [-0.32, 10.42, 3.74], [4.2, 7.03, 3.73], [0.81, 8.17, 3.74], [1.95, 5.9, 3.74], [3.07, 9.29, 3.74], [0.23, 6.45, 5.53], [2.49, 7.58, 5.53], [4.75, 8.71, 5.53], [1.36, 9.84, 5.54], [3.62, 10.97, 5.53], [4.18, 7.0, 7.32], [1.91, 5.87, 7.33], [0.78, 8.13, 7.33], [3.05, 9.26, 7.32], [-0.35, 10.4, 7.34], [2.48, 7.55, 9.11], [3.6, 10.93, 9.12], [1.35, 9.81, 9.11], [-0.95, 8.68, 9.1], [0.19, 6.4, 9.11], [-0.37, 10.37, 10.84], [3.03, 9.17, 10.95], [0.74, 8.07, 10.86], [1.87, 5.85, 10.9], [4.15, 6.99, 11.0], [1.3, 9.72, 12.6], [-0.9, 8.72, 12.61], [0.0, 6.42, 12.69], [3.53, 10.81, 12.7], [2.3, 7.44, 12.75], [-0.28, 10.51, 14.59], [0.91, 7.33, 14.76], [3.09, 6.13, 14.78], [-1.39, 8.25, 14.84], [1.48, 5.48, 16.54], [0.35, 8.9, 16.54], [-0.74, 6.61, 16.58], [3.81, 9.97, 16.5], [2.64, 7.76, 16.52], [3.18, 6.03, 18.3], [0.92, 7.16, 18.33], [2.05, 9.4, 18.32], [-1.35, 8.3, 18.34], [-0.22, 10.56, 18.32], [2.6, 7.7, 20.11], [-1.93, 9.97, 20.11], [1.46, 5.44, 20.11], [-0.8, 6.57, 20.1], [0.34, 8.84, 20.12], [3.14, 5.99, 21.9], [2.02, 9.38, 21.9], [0.88, 7.11, 21.9], [-1.39, 8.25, 21.9], [-0.25, 10.52, 21.9], [0.3, 8.8, 23.64], [-0.85, 6.53, 23.7], [-1.97, 9.95, 23.7], [1.46, 5.42, 23.71], [2.57, 7.65, 23.7], [-1.02, 2.74, 13.66]], "top_of_the_easiest_route_A": [[1.96, 0.35, 0.18], [5.44, 4.82, 0.18], [0.78, 2.52, 0.18], [4.26, 1.34, 0.19], [-1.39, 2.63, 25.44], [-0.22, 4.8, 25.44], [0.78, 1.45, 25.44], [1.96, 3.62, 25.45], [-2.54, 0.31, 25.66], [0.28, 3.14, 27.38], [1.96, 6.0, 0.18], [5.44, 10.48, 0.18], [0.78, 8.18, 0.18], [4.26, 7.0, 0.19], [-1.39, 8.29, 25.44], [-0.22, 10.46, 25.44], [0.78, 7.11, 25.44], [1.96, 9.28, 25.45], [-2.54, 5.96, 25.66], [0.28, 8.8, 27.38], [1.44, 4.25, 1.92], [2.55, 2.03, 1.92], [3.66, 5.37, 1.92], [4.78, 3.14, 1.92], [0.28, 0.87, 1.98], [-0.28, 4.85, 3.72], [4.23, 1.46, 3.72], [0.85, 2.6, 3.72], [1.99, 0.33, 3.72], [3.11, 3.72, 3.73], [0.28, 0.92, 5.5], [2.54, 2.05, 5.51], [4.81, 3.18, 5.51], [1.41, 4.32, 5.51], [3.68, 5.44, 5.51], [4.24, 1.51, 7.3], [1.98, 0.38, 7.3], [0.84, 2.64, 7.29], [3.11, 3.77, 7.3], [-0.29, 4.9, 7.3], [2.53, 2.1, 9.09], [3.68, 5.51, 9.07], [1.42, 4.36, 9.07], [-0.86, 3.22, 9.09], [0.29, 0.98, 9.09], [-0.27, 4.94, 10.83], [3.11, 3.85, 10.82], [0.85, 2.69, 10.9], [1.97, 0.45, 10.94], [4.23, 1.56, 10.85], [1.4, 4.5, 12.7], [-0.83, 3.31, 12.62], [0.17, 1.05, 12.74], [3.73, 5.45, 12.6], [2.59, 2.27, 12.64], [-0.35, 4.78, 14.59], [2.01, 3.5, 14.78], [-1.34, 2.33, 14.72], [1.37, -0.47, 16.73], [0.28, 3.01, 16.48], [-0.79, 0.73, 16.5], [3.69, 4.18, 16.51], [2.57, 1.98, 16.71], [3.12, 0.2, 18.35], [0.83, 1.36, 18.35], [1.96, 3.66, 18.37], [-1.39, 2.48, 18.32], [-0.3, 4.73, 18.32], [2.54, 1.94, 20.11], [-1.97, 4.18, 20.13], [1.41, -0.34, 20.12], [-0.85, 0.81, 20.13], [0.28, 3.07, 20.14], [3.1, 0.26, 21.9], [1.98, 3.65, 21.92], [0.85, 1.38, 21.91], [-1.42, 2.52, 21.92], [-0.29, 4.79, 21.92], [0.28, 3.1, 23.65], [-0.87, 0.83, 23.71], [-1.99, 4.26, 23.71], [1.44, -0.28, 23.71], [2.55, 1.95, 23.71], [1.44, 9.91, 1.92], [2.55, 7.68, 1.92], [3.66, 11.02, 1.92], [4.78, 8.8, 1.92], [0.28, 6.53, 1.98], [-0.28, 10.5, 3.72], [4.23, 7.12, 3.72], [0.85, 8.25, 3.72], [1.99, 5.98, 3.72], [3.11, 9.38, 3.73], [0.28, 6.57, 5.5], [2.54, 7.7, 5.51], [4.81, 8.84, 5.5], [1.41, 9.97, 5.51], [3.68, 11.1, 5.51], [4.24, 7.17, 7.29], [1.98, 6.04, 7.29], [0.84, 8.3, 7.29], [3.11, 9.43, 7.3], [-0.28, 10.56, 7.3], [2.54, 7.76, 9.07], [3.66, 11.14, 9.1], [1.42, 10.02, 9.1], [-0.84, 8.88, 9.08], [0.28, 6.62, 9.07], [-0.27, 10.61, 10.83], [3.09, 9.45, 10.9], [0.87, 8.31, 10.87], [1.98, 6.09, 10.89], [4.21, 7.22, 10.88], [1.38, 10.06, 12.64], [-0.8, 8.92, 12.6], [0.19, 6.64, 12.63], [3.71, 11.15, 12.66], [2.54, 7.69, 12.84], [-0.3, 10.43, 14.58], [0.88, 7.0, 14.83], [2.03, 9.18, 14.79], [3.02, 5.86, 14.79], [-1.43, 7.99, 14.7], [1.36, 5.26, 16.53], [0.25, 8.68, 16.53], [-0.9, 6.41, 16.51], [3.68, 9.83, 16.48], [2.58, 7.55, 16.57], [3.11, 5.87, 18.32], [0.84, 6.98, 18.32], [1.99, 9.2, 18.38], [-1.38, 8.15, 18.38], [-0.33, 10.38, 18.39], [2.55, 7.57, 20.13], [-1.99, 9.86, 20.15], [1.4, 5.34, 20.13], [-0.85, 6.45, 20.13], [0.29, 8.7, 20.15], [3.11, 5.91, 21.91], [1.99, 9.3, 21.92], [0.85, 7.03, 21.92], [-1.42, 8.17, 21.91], [-0.28, 10.44, 21.92], [0.28, 8.76, 23.65], [-0.88, 6.49, 23.71], [-1.99, 9.91, 23.71], [1.44, 5.38, 23.72], [2.55, 7.6, 23.72], [2.07, 0.62, 14.58]]}, "notes_on_the_results": {"doubts": ["For Zr in place of Cu, with one Cu vacancy, at the boundary: in this narrow cell it can travel through its periodic image, by a closed row of displaced atoms or by leaving a part of itself behind, which is no lone defect's route. Such forms, and the hops whose proposed paths do so, were set aside. ", "For Zr in place of Cu, with one Cu vacancy, at the boundary: its highest hop along [-130] moves 5 atoms at once, by 6.1 Å in all, in a cell only 8.0 Å wide, so its barrier may depend on that width.", "For Zr as an interstitial, or on a site beside an interstitial Cu atom, at the boundary: its highest hop along [310] moves 6 atoms at once, by 6.5 Å in all, in a cell only 8.0 Å wide, so its barrier may depend on that width.", "For Zr as an interstitial, or on a site beside an interstitial Cu atom, at the boundary: its highest hop along [-130] moves 6 atoms at once, by 6.5 Å in all, in a cell only 8.0 Å wide, so its barrier may depend on that width."]}, "run_times": ["search for forms and paths on the learned potential PET-MAD, 32 runs (107 to 151 atoms): 3 to 4,413 s each on 8 vCPUs (AMD EPYC, Intel Xeon).", "search for forms and paths on the learned potential PET-MAD, 3 runs (149 to 151 atoms): 628 to 9,125 s each on 16 vCPUs (AMD EPYC, Intel Xeon).", "force constants on the learned potential PET-MAD, from which DFT's optimiser starts, 45 runs (149 to 151 atoms): 45 to 270 s each on 8 vCPUs (AMD EPYC, Intel Xeon).", "r²SCAN relaxations of forms, paths and saddles in the DFT code, 56 runs (149 to 151 atoms): 10 to 240 s each on one H100.", "r²SCAN single point, with a search for lower electronic states, in the DFT code, 28 runs (108 to 151 atoms): 33 to 67 s each on one H100.", "PBEsol stresses of the perfect crystal, for its lattice, in the DFT code (1 atoms): 4 s on 16 vCPUs (AMD EPYC).", "PBEsol single point, with a search for lower electronic states, in the DFT code, 12 runs (149 to 151 atoms): 26 to 32 s each on one H100.", "RPBE stresses of the perfect crystal, for its lattice, in the DFT code (1 atoms): 5 s on 16 vCPUs (AMD EPYC).", "RPBE single point, with a search for lower electronic states, in the DFT code, 12 runs (149 to 151 atoms): 29 to 32 s each on one H100.", "r²SCAN single point, with a search for lower electronic states, in the DFT code (150 atoms): 59 s on one H200.", "PBEsol single point, with a search for lower electronic states, in the DFT code (150 atoms): 23 s on one H200.", "RPBE single point, with a search for lower electronic states, in the DFT code (150 atoms): 24 s on one H200.", "r²SCAN relaxations of forms, paths and saddles in the DFT code, 5 runs (107 to 108 atoms): 172 to 325 s each on 8 vCPUs (AMD EPYC 9755, Intel Xeon 6975P-C).", "PBEsol single point, with a search for lower electronic states, in the DFT code, 4 runs (107 to 108 atoms): 311 to 636 s each on 8 vCPUs (AMD EPYC, AMD EPYC 9755).", "RPBE single point, with a search for lower electronic states, in the DFT code, 4 runs (107 to 108 atoms): 339 to 738 s each on 8 vCPUs (AMD EPYC, AMD EPYC 9755).", "r²SCAN single point, with a search for lower electronic states, in the DFT code, 5 runs (107 to 108 atoms): 371 to 861 s each on 16 vCPUs (AMD EPYC, AMD EPYC 9755, Intel Xeon 6975P-C)."]}